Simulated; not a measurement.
{"formula": "SrPtSn2Ge", "space_group": "I4mm", "property": "electric field gradients and quadrupole couplings", "method": {"name": "r²SCAN", "program": "dft", "known_error": "These runs use's own PAW data, which differ from the ground state's."}, "notes": ["The gradients are for atoms at rest. Vzz is the tensor's principal value of largest size. A coupling is the size of eQVzz/h, for the isotope's tabulated quadrupole moment Q (Stone, IAEA, INDC(NDS)-0833, 2021).", "Spin–orbit coupling is left out, which can move the gradients at and beside Pt and Sn. In our tests it moved some heavy elements' by next to nothing, and Bi's in Bi₂Se₃ by over half.", "We haven't compared a gradient at Pt with measurement, so the known error doesn't cover it."], "caution": "Some of these results are doubtful; see the notes after them.", "structure": {"cell": {"a": 4.724, "c": 10.843}, "sites": [["Sr", "2a", 0, 0, 0], ["Pt", "2a", 0, 0, 0.3606], ["Sn", "4b", 0, 0.5, 0.243], ["Ge", "2a", 0, 0, 0.5843]], "relaxed_in": "r²SCAN", "starting_structure": "a calculated one from the Open Quantum Materials Database"}, "values": {"sites": {"Sr": {"Vzz_1e21_V_per_m2": 1.95, "asymmetry": 0.0, "isotope": "87Sr", "quadrupole_coupling_size_MHz": 14.4, "highest_NQR_line_MHz": 2.39}, "Pt": {"Vzz_1e21_V_per_m2": -9.2, "asymmetry": 0.0, "Vzz_axis": "along c (towards a neighbouring Ge)"}, "Sn": {"Vzz_1e21_V_per_m2": 20.8, "asymmetry": 0.19}, "Ge": {"Vzz_1e21_V_per_m2": -9.89, "asymmetry": 0.0, "isotope": "73Ge", "quadrupole_coupling_size_MHz": 46.9, "highest_NQR_line_MHz": 7.81}}}, "ground_state": {"method": "r²SCAN", "program": "dft", "energy_above_hull_meV_per_atom": 0, "magnetic_order": "none"}, "notes_on_the_results": {"notes": ["By Löwdin's projections in the DFT code, Pt's d orbitals hold 9.04 electrons, and dxy + dx²−y² − (dxz + dyz)/2 − dz² is −0.01, with z along the axis of Vzz. These counts move charge from anions to cations, so they compare only between sites with like neighbours, and to about 0.03 electron. A positive imbalance makes Vzz more positive, but uneven p orbitals, which aren't counted, often outweigh it.", "The gradient at Pt is what is left of large parts that cancel.", "At Sr, Sn and Ge, a coarser mesh of k-points may change the gradient by up to a quarter, or by 0.04 × 10²¹ V/m² where it is small."]}, "run_times": {"this_property": ["r²SCAN single point with electric field gradients (5 atoms, 3,456 k-points): 60 s on 4 vCPUs (Intel Xeon).", "r²SCAN single point with electric field gradients on a coarser k-mesh as a check (5 atoms, 1,600 k-points): 18 s on 4 vCPUs (Intel Xeon).", "r²SCAN single point (5 atoms, 864 k-points): 23 s on 4 vCPUs (AMD EPYC).", "Together these used 6.7 vCPU-minutes."]}}